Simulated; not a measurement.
{"material": "amorphous Ge₉As₅In₅Se₈₁", "nominal_atomic_percent": {"As": 5.0, "Ge": 9.0, "In": 5.0, "Se": 81.0}, "how_its_cells_were_made": "A learned potential (a NEP) cooled 6 melts of about 100 atoms (starting temperature 1200 K) at 0.7 K/ps, under 0.3 GPa, and another, PET-MAD, annealed them. VASP, in r²SCAN+rVV10 without spin, then relaxed each glass's atoms and volume at 0 K. The melts were cooled under a load, which was chosen to bring six trial glasses near their measured densities. So fast a quench leaves more disorder than a real glass has, and the composition may really crystallise or unmix.", "cell": "Number 5 of 6. One cell's values scatter about the glass's.", "atoms_in_the_cell": {"As": 5, "Ge": 9, "In": 5, "Se": 81}, "structure": {"method": "A learned potential's quench, last relaxed in r²SCAN+rVV10 by our DFT code.", "cubic_cell_side_angstrom": 14.507, "positions_angstrom": {"As": [[13.13, 8.8, 7.96], [2.13, 5.39, 6.25], [6.05, 6.27, 4.33], [7.77, 11.21, 4.78], [11.18, 2.08, 3.6]], "Ge": [[9.51, 4.78, 10.67], [2.95, 11.39, 14.3], [4.22, 12.14, 10.92], [13.5, 3.34, 6.21], [5.04, 12.22, 2.55], [7.45, 3.41, 4.3], [1.99, 3.44, 0.38], [7.62, 13.27, 11.57], [9.8, 7.62, 8.8]], "In": [[14.06, 4.35, 2.52], [10.33, 4.11, 0.14], [3.07, 6.18, 2.34], [0.14, 5.87, 13.43], [2.33, 5.4, 10.19]], "Se": [[6.65, 0.23, 9.94], [0.39, 12.15, 8.25], [8.31, 7.97, 14.44], [11.8, 4.39, 11.2], [11.22, 2.71, 5.9], [6.24, 11.33, 11.88], [13.38, 13.79, 9.08], [7.91, 4.73, 13.9], [11.89, 13.4, 4.67], [11.73, 5.8, 13.11], [9.75, 12.66, 10.67], [10.91, 5.87, 7.66], [10.15, 8.36, 4.99], [4.46, 14.5, 10.82], [3.74, 13.8, 7.36], [1.0, 1.94, 8.57], [0.55, 4.17, 11.5], [2.17, 8.17, 11.12], [5.23, 4.0, 4.73], [7.85, 2.15, 2.27], [8.02, 3.43, 11.92], [2.46, 12.87, 5.51], [4.69, 12.93, 0.32], [14.46, 10.2, 9.44], [3.48, 13.73, 3.63], [7.88, 10.21, 0.26], [8.06, 1.79, 5.97], [3.01, 2.94, 8.94], [6.03, 11.31, 8.18], [10.97, 9.66, 8.77], [2.21, 3.68, 2.77], [5.67, 6.64, 7.55], [4.42, 1.36, 6.51], [9.94, 11.24, 13.91], [11.22, 9.32, 13.51], [11.39, 12.09, 2.68], [11.03, 12.04, 6.36], [13.5, 10.09, 5.97], [5.79, 4.82, 8.94], [0.09, 1.38, 5.42], [0.17, 0.58, 10.48], [4.92, 9.88, 2.86], [5.26, 2.63, 14.11], [5.55, 10.27, 5.11], [9.73, 14.29, 8.96], [8.44, 5.55, 4.24], [7.19, 9.66, 9.38], [1.04, 7.83, 2.61], [2.77, 5.54, 14.13], [11.06, 1.65, 0.24], [11.25, 4.35, 2.68], [6.24, 0.51, 5.21], [0.4, 13.25, 1.95], [4.32, 8.46, 12.4], [9.03, 7.12, 10.96], [12.71, 13.28, 1.15], [4.85, 5.41, 11.0], [8.13, 14.11, 13.74], [5.61, 6.44, 1.98], [13.82, 3.7, 8.55], [5.68, 1.55, 1.75], [14.19, 3.11, 0.1], [1.76, 6.84, 8.07], [3.23, 7.03, 5.03], [13.82, 6.79, 1.42], [3.16, 1.65, 13.9], [8.9, 9.6, 3.39], [10.33, 0.3, 13.01], [7.67, 8.15, 7.55], [12.43, 8.54, 4.53], [0.43, 8.4, 12.58], [3.84, 10.84, 8.94], [7.34, 12.75, 2.98], [9.27, 4.31, 8.33], [2.18, 11.94, 12.13], [8.99, 13.03, 7.11], [3.57, 9.07, 14.46], [13.67, 1.68, 3.29], [14.15, 5.36, 5.13], [10.53, 7.98, 0.82], [1.2, 11.11, 1.37]]}}, "density": {"method": "The volume that VASP's r²SCAN+rVV10 gave after the learned potential's quench.", "known_error": "It was about 4% under the measured density in 32 chalcogenide glasses and films.", "g_per_cm3": 4.35}, "thermal_conductivity": {"method": "Calculated by the harmonic theory of Allen and Feldman, in r²SCAN+rVV10 without spin, by our plane-wave PAW DFT code. That relaxed the cell's atoms again at its volume, to 0.003 eV/Å, and found its force constants by perturbation theory, at 300 eV and Γ. They were interpolated to 4×4×4 wavevectors, with the long-ranged forces of the Born charges. A mode's diffusivity sums its couplings to the others by the heat flux, and we gave that sum's delta function a Gaussian's standard deviation of 0.38 meV, which is four spacings of the lower half of the modes. The modes have Bose–Einstein statistics, and the structure is frozen at every temperature. Anharmonicity, the long free paths of sound waves, any electrons' heat and a film's interfaces are left out.", "known_error": "It usually reads low, and it failed its check on changes. For about 35 chalcogenide glasses and films at room temperature, it gave a median of about 0.75 of the measured value, and 0.6 to 1.15 for eight in ten. Most bulk selenides read about 0.7, as did Ge₂Sb₂Te₅, the best-measured film, while one laboratory's films and two Te-rich glasses mostly read high. It followed the changes among bulk Ge–Ga–Se glasses, but among like tellurides it did worse than assuming none. Other temperatures are unchecked, and many such glasses soften or crystallise below 600 K.", "at_300_k_w_per_m_k": 0.129, "along_x_y_and_z_at_300_k_w_per_m_k": [0.126, 0.113, 0.148], "by_temperature_w_per_m_k": {"100 K": 0.119, "150 K": 0.124, "200 K": 0.127, "250 K": 0.128, "300 K": 0.129, "400 K": 0.13, "500 K": 0.13, "600 K": 0.13}}, "dielectric_response": {"method": "Perturbation theory in r²SCAN+rVV10 by our DFT code, on one shifted k-point, with the ions' part from the harmonic modes at Γ. One soft mode can dominate that part in a cell.", "known_error": "These weren't checked against measurements, and defect levels in a quenched cell's gap can inflate them. In 99 chalcogenide cells the electronic constant was a median 6% above that of a method in VASP, and the static one 9%.", "electronic_dielectric_constant": 7.61, "static_dielectric_constant": 10.7, "mean_born_charges_e": {"As": 1.73, "Ge": 2.39, "In": 3.14, "Se": -0.57}}, "run_times": ["r²SCAN+rVV10 relaxation, perturbation theory with a field and Allen–Feldman sums in our DFT code (100 atoms): 1,100 s on 16 vCPUs (AMD EPYC)."]}